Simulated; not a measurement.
{"formula": "Cs4VS4", "space_group": "P4_2/nmc", "property": "relaxed structure and formation energy", "method": {"name": "r²SCAN+rVV10", "program": "dft"}, "notes": ["A learned potential took the relaxation's first steps, and DFT finished it. No distortion of lower symmetry was looked for, except any that an order of spins or orbitals brings, so the crystal may be unstable against one.", "The hull is built from a list of measured and predicted phases of these elements, in the same method. Most of those were relaxed by a learned potential and then loosely by DFT, which in a few left the potential's cell as it was.", "In our tests the cohesive energies of 22 transition metals missed by 0.4 eV per atom on average, and a compound carries its elements' errors in proportion.", "The formation energy is relative to bcc Cs, bcc V and orthorhombic S₈.", "Our list of phases has no other structure of this formula, so none was compared.", "Without a U, the gap in r²SCAN+rVV10 of a compound with moments on an open d shell can be several times too narrow.", "r²SCAN+rVV10 can choose the wrong magnetic order, or give one to a crystal that really has none."], "caution": "Some of these results are doubtful; see the notes after them.", "structure": {"origin_choice": 2, "cell": {"a": 9.471, "c": 7.192}, "sites": [["Cs", "8g", 0.25, 0.0321, 0.606], ["V", "2a", 0.75, 0.25, 0.75], ["S", "8g", 0.25, 0.5524, 0.0823]], "relaxed_in": "r²SCAN+rVV10", "before_relaxation": {"source": "a calculated one from the Alexandria database", "space_group": "P4_2/nmc", "origin_choice": 2, "cell": {"a": 9.622, "c": 7.363}, "sites": [["Cs", "8g", 0.25, 0.0298, 0.6037], ["V", "2a", 0.75, 0.25, 0.75], ["S", "8g", 0.25, 0.5565, 0.0803]]}}, "values": {"formation_energy_eV_per_atom": -1.389, "energy_above_hull_meV_per_atom": 0, "cohesive_energy_eV_per_atom": 3.65, "band_gap_eV": 0.31, "gap_is_direct": false, "least_direct_gap_eV": 0.47, "density_g_per_cm3": 3.66, "volume_Å3_per_atom": 35.84, "magnetic_order": "ferromagnetic", "kind_of_order_is_decided_in_this_method": false, "net_moment_μB_per_formula_unit": 1.0, "dimensions_of_bonding": 3, "is_polar": false, "nearest_neighbours_Å": {"V–S": 2.23, "Cs–S": 3.52}, "neighbours": {"Cs": "6 S (1 at 3.52, 4 at 3.53 and 1 at 3.85 Å) and 1 V at 3.70 Å", "V": "4 S at 2.23 Å [VS₄ tetrahedron, angles 107 to 114°]", "S": "1 V at 2.23 Å and 6 Cs (1 at 3.52, 4 at 3.53 and 1 at 3.85 Å)"}, "lowest_mixture_of_other_formulas": [{"formula": "Cs3VS4", "space_group": "Pnma", "share_of_atoms": 0.593, "formation_energy_eV_per_atom": -1.453, "structure_is_from": "the Materials Project"}, {"formula": "Cs2S", "space_group": "Pnma", "share_of_atoms": 0.333, "formation_energy_eV_per_atom": -1.279, "structure_is_from": "the Materials Project"}, {"formula": "VS", "space_group": "P6_3/mmc", "share_of_atoms": 0.074, "formation_energy_eV_per_atom": -1.338, "structure_is_from": "the Materials Project"}], "energy_above_that_mixture_meV_per_atom": -2}, "notes_on_the_results": {"notes": ["The relaxed crystal is itself among the listed phases, one from Alexandria.", "The magnetic order is undecided, since the lowest states are too close to rank with confidence. The spins lie 7.2 Å or more apart and hardly couple, so they would be paramagnetic at all but the lowest temperatures.", "The gap depends on the order: in r²SCAN+rVV10 and on the same k-points, another state, with opposed spins and no net moment, has a gap that is 0.16 eV wider.", "The band gap is indirect, from Γ to A. Both edges of the gap belong to the majority spin. The least direct gap within one spin lies at Γ."], "on_the_method": {"known_error": "On compounds with a large volume per atom in our tests, it missed measured formation enthalpies by 0.06 eV per atom and volumes by 1.7% on average. Its competing phases and elements may have used any of our builds. Put on one zero, their energies agreed within 0.13 meV per atom in nine of ten, but about one magnetic run in fifty ended in another state."}}, "run_times": {"relaxation_and_ground_state": ["The learned potential PET-OMat, first guess at the structure, which DFT may not use (18 atoms): 10 s on 4 vCPUs (Intel Xeon).", "r²SCAN+rVV10 single point, 3 runs (18 atoms): from 31 s (36 k-points, light settings) to 52 s (32 k-points, spin-polarised, light settings) on 4 vCPUs (Intel Xeon), summing to 2.1 min.", "r²SCAN+rVV10 single point, 5 runs (spin-polarised): from 6 s (18 atoms, 36 k-points, light settings) to 19 s (36 atoms, 16 k-points, light settings) on 16 vCPUs, summing to 63 s.", "r²SCAN+rVV10 relaxation, 4 runs (spin-polarised): from 11 s (18 atoms, 64 k-points, 2 steps) to 25 s (18 atoms, 36 k-points, 6 steps) on 16 vCPUs, summing to 73 s.", "r²SCAN+rVV10 single point with band energies, 3 runs (18 atoms, 64 k-points, spin-polarised): from 14 s (bands at 24 k-points) to 40 s (bands at 38 k-points) on 16 vCPUs, summing to 74 s.", "Together these used 65 vCPU-minutes."]}}